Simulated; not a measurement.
{"formula": "Cs2Pu2HfSe6", "space_group": "C2/m", "property": "relaxed structure and formation energy", "method": {"name": "r²SCAN+rVV10", "program": "dft", "known_error": "On compounds of Pa to Cm in our tests, with or without rVV10, it missed over 50 measured formation enthalpies by 0.07 to 0.08 eV per atom and 147 volumes by 2.2% on average."}, "notes": ["A learned potential took the relaxation's first steps, and DFT finished it. No distortion of lower symmetry was looked for, except any that an order of spins or orbitals brings, so the crystal may be unstable against one.", "The values with spin–orbit coupling rest on a further run, with no atom moved and the spins started along c. All the others leave it out. With Pa to Cm we haven't tested the coupling's effect on the formation energy against measurement, and it can differ much between functionals and between programs.", "The hull is built from a list of measured and predicted phases of these elements, in the same method. Most of those were relaxed by a learned potential and then loosely by DFT, which in a few left the potential's cell as it was.", "In our tests the cohesive energies of 22 transition metals missed by 0.4 eV per atom on average, and a compound carries its elements' errors in proportion.", "In our tests the cohesive energies of Th to Cm missed by up to 1 eV per atom.", "The density takes Pu's mass number as 244.", "A label such as Se1 counts that element's sites, in the structure's order.", "Our list of phases has no other structure of this formula, so none was compared.", "A partly filled 5f shell has several states in r²SCAN, and a calculation can end in one that is up to 0.1 eV per atom above the lowest, with another gap and another ranking of the magnetic orders.", "The moments on plutonium are the spins alone, without the orbital moment, which opposes the spin and is usually as large or larger. The real moments on plutonium, and their order, may be quite different, or they may vanish. With five 5f electrons plutonium's real moment is about 1 μB at most, and with six it is zero, so a larger spin here doesn't mean a larger real moment.", "Plutonium has no stable isotope, so this crystal is radioactive.", "r²SCAN+rVV10 can choose the wrong magnetic order, or give one to a crystal that really has none."], "caution": "Some of these results are doubtful; see the notes after them.", "values": {"formation_energy_eV_per_atom": -1.752, "energy_above_hull_meV_per_atom": 10, "cohesive_energy_eV_per_atom": 4.65, "band_gap_eV": 0.56, "gap_is_direct": false, "least_direct_gap_eV": 0.59, "density_g_per_cm3": 6.23, "volume_Å3_per_atom": 34.07, "magnetic_order": "ferromagnetic", "kind_of_order_is_decided_in_this_method": false, "net_moment_μB_per_formula_unit": 10.0, "formation_energy_with_spin_orbit_eV_per_atom": -1.736, "band_gap_with_spin_orbit_eV": 0.55, "dimensions_of_bonding": 3, "is_polar": false, "nearest_neighbours_Å": {"Hf–Se": 2.7, "Pu–Se": 2.91, "Cs–Se": 3.56}, "neighbours": {"Cs": "6 Se (2 at 3.56, 2 at 3.58 and 2 at 3.64 Å)", "Pu": "6 Se (4 at 2.91 and 2 at 2.93 Å) [PuSe₆ octahedron, angles 80 to 95°]", "Hf": "6 Se at 2.70 Å [HfSe₆ octahedron]", "Se1": "1 Hf at 2.70 Å, 2 Pu at 2.91 Å and 2 Cs at 3.56 Å", "Se2": "1 Hf at 2.70 Å, 2 Pu at 2.91 and 2.93 Å and 2 Cs at 3.58 and 3.64 Å"}, "lowest_mixture_of_other_formulas": [{"formula": "Cs2HfSe3", "space_group": "Cmcm", "share_of_atoms": 0.545, "formation_energy_eV_per_atom": -1.623, "structure_is_by_analogy": true}, {"formula": "Pu2Se3", "space_group": "Pnma", "share_of_atoms": 0.455, "formation_energy_eV_per_atom": -1.929, "structure_is_from": "the Materials Project"}], "energy_above_that_mixture_meV_per_atom": 10}, "structure": {"cell": {"a": 7.23, "b": 12.313, "c": 8.783, "beta": 106.5}, "sites": [["Cs", "4g", 0, 0.172, 0], ["Pu", "4h", 0, 0.333, 0.5], ["Hf", "2c", 0, 0, 0.5], ["Se", "4i", 0.2458, 0, 0.3189], ["Se", "8j", 0.2198, 0.1544, 0.6832]], "relaxed_in": "r²SCAN+rVV10", "before_relaxation": {"source": "a calculated one from the Alexandria database", "space_group": "C2/m", "cell": {"a": 7.189, "b": 12.359, "c": 8.898, "beta": 106.08}, "sites": [["Cs", "4g", 0, 0.1702, 0], ["Pu", "4h", 0, 0.3332, 0.5], ["Hf", "2c", 0, 0, 0.5], ["Se", "4i", 0.2508, 0, 0.3207], ["Se", "8j", 0.2195, 0.1562, 0.6804]]}}, "notes_on_the_results": {"notes": ["Another state ties with parallel spins, which are shown by convention.", "Through its 6 Se, Pu shares edges with 3 Pu and 3 Hf. Through its 6 Se, Hf shares edges with 6 Pu. That count leaves out Cs.", "The formation energy is relative to bcc Cs, distorted δ-Pu (not its usual form, antiferromagnetic in r²SCAN+rVV10, unlike the real metal), hcp Hf and trigonal Se.", "The magnetic order is undecided, since the lowest states are too close to rank with confidence.", "The gap depends on the order: in r²SCAN+rVV10 and on the same k-points, another state, with opposed spins and no net moment, has a gap that is 0.33 eV wider.", "The band gap is indirect, from Γ to the zone-boundary point k = (0, 1, 0). Both edges of the gap belong to the majority spin. The least direct gap within one spin lies at Γ. r²SCAN puts the filled 5f levels of plutonium too high and the empty ones too low, so the real gap may be much wider than r²SCAN's. Here k is in the reciprocal axes of the conventional cell.", "Spin–orbit coupling changes the gap by at most a third, and on average narrows the direct gaps by under a third of the least one, so the bands are taken not to be inverted by it."]}, "run_times": {"relaxation_and_ground_state": ["The learned potential PET-OMat, first guess at the structure, which DFT may not use (11 atoms): 8 s on 4 vCPUs (Intel Xeon).", "r²SCAN+rVV10 single point, 6 runs (11 atoms, spin-polarised): from 67 s (42 k-points, light settings) to 2.8 min (32 k-points, light settings) on 4 vCPUs (Intel Xeon), summing to 12 min.", "r²SCAN+rVV10 single point, 14 runs (spin-polarised): from 28 s (11 atoms, 48 k-points, light settings) to 1.9 min (11 atoms, 144 k-points) on 16 vCPUs, summing to 15 min.", "r²SCAN+rVV10 single point (44 atoms, 36 k-points, spin-polarised): 18 min on 32 vCPUs (Intel Xeon).", "r²SCAN+rVV10 relaxation (11 atoms, 48 k-points, spin-polarised, 6 steps): 3.5 min on 16 vCPUs (Intel Xeon).", "r²SCAN+rVV10 relaxation (44 atoms, 16 k-points, spin-polarised, 6 steps): 38 min on 32 vCPUs (AMD EPYC).", "r²SCAN+rVV10 relaxation, with its SCF unconverged (44 atoms, 16 k-points, spin-polarised): 13 min on 16 vCPUs (Intel Xeon).", "r²SCAN+rVV10 single point with band energies, 3 runs (11 atoms, spin-polarised): from 56 s (32 k-points, bands at 12 k-points) to 95 s (144 k-points, bands at 104 k-points) on 16 vCPUs (Intel Xeon), summing to 3.9 min.", "r²SCAN+rVV10+SOC single point with band energies, 2 runs (11 atoms, 32 k-points): 3.0 min (bands at 12 k-points) and 7.2 min (with a search for the band edges over many further k-points) on 16 vCPUs (Intel Xeon).", "Together these used 42 vCPU-hours."]}}